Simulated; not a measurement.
{"material": "amorphous Sn₇₄Zn₁₇Ge₉ oxide", "nominal_atomic_percent": {"Ge": 3.18, "O": 64.66, "Sn": 26.15, "Zn": 6.01}, "how_its_cells_were_made": "The learned potential PET-MAD-S 1.6 cooled 6 melts of about 100 atoms (starting temperature 3200 to 3700 K) at 71 to 82 K/ps, with its pressure corrected to DFT's, to 45% of their starting temperature, and then to 300 K in a few ps. VASP, in r²SCAN+rVV10 without spin, then relaxed each glass's atoms and volume at 0 K. Springs kept the hot anions from pairing. So fast a quench leaves more disorder than a real glass has, and the composition may really crystallise or unmix.", "cell": "Number 1 of 6. One cell's values scatter about the glass's.", "atoms_in_the_cell": {"Ge": 3, "O": 64, "Sn": 26, "Zn": 6}, "structure": {"method": "A learned potential's quench, last relaxed in r²SCAN+rVV10 by our DFT code.", "cubic_cell_side_angstrom": 10.793, "positions_angstrom": {"Ge": [[6.5, 10.62, 5.14], [2.22, 2.74, 4.52], [6.49, 8.1, 7.16]], "O": [[3.31, 1.72, 5.29], [9.92, 0.49, 0.51], [7.69, 3.93, 2.31], [5.13, 2.43, 3.19], [7.99, 6.17, 4.4], [2.46, 6.55, 2.44], [8.76, 3.56, 4.57], [10.2, 1.25, 3.03], [3.72, 4.33, 1.29], [6.27, 6.68, 0.87], [7.95, 7.0, 7.25], [10.11, 7.97, 6.07], [5.19, 5.93, 3.3], [1.92, 9.53, 6.78], [8.83, 5.79, 1.07], [4.71, 0.41, 1.17], [7.75, 1.05, 4.55], [9.09, 1.85, 6.9], [9.73, 9.72, 4.12], [2.65, 4.66, 9.23], [5.87, 4.76, 9.69], [7.55, 3.91, 7.7], [4.36, 8.7, 1.44], [2.98, 1.77, 0.1], [10.73, 4.17, 2.33], [4.23, 4.48, 6.91], [10.24, 6.92, 3.32], [6.16, 4.08, 5.17], [1.7, 8.32, 0.3], [10.18, 10.21, 8.32], [0.62, 3.04, 5.14], [5.45, 10.21, 3.85], [2.07, 2.51, 2.68], [0.95, 5.72, 0.57], [10.15, 8.82, 1.3], [4.99, 9.21, 6.8], [9.19, 7.91, 9.71], [0.71, 7.71, 8.71], [0.73, 3.02, 0.21], [6.93, 9.29, 0.28], [2.7, 1.51, 7.96], [5.87, 6.58, 6.13], [3.86, 6.64, 10.48], [5.68, 7.29, 8.57], [7.11, 9.56, 8.12], [5.93, 0.82, 6.47], [1.67, 8.89, 3.77], [9.58, 5.16, 6.67], [7.31, 1.08, 9.23], [6.26, 2.77, 0.44], [1.75, 10.58, 1.69], [7.33, 9.06, 5.6], [8.74, 3.23, 10.05], [3.14, 6.95, 5.23], [10.32, 5.16, 9.08], [4.98, 2.06, 8.56], [2.79, 4.41, 4.18], [0.39, 2.41, 8.4], [4.32, 9.8, 9.5], [1.5, 10.54, 9.72], [7.79, 8.77, 2.73], [3.02, 6.9, 8.09], [0.32, 0.45, 5.84], [7.51, 0.64, 1.92]], "Sn": [[4.44, 5.43, 5.05], [8.7, 8.03, 4.44], [6.61, 3.01, 9.23], [7.52, 5.25, 6.16], [4.41, 6.64, 1.67], [5.57, 0.08, 8.35], [9.82, 1.84, 5.0], [1.04, 0.45, 7.78], [10.71, 9.25, 10.09], [2.12, 2.79, 9.41], [4.49, 2.42, 1.34], [0.75, 1.45, 1.49], [6.04, 9.89, 1.97], [3.12, 10.21, 0.29], [3.34, 8.19, 6.66], [9.81, 6.92, 7.95], [4.5, 5.61, 8.6], [9.57, 3.54, 7.96], [0.96, 7.9, 2.23], [1.95, 6.61, 9.85], [6.93, 2.82, 3.78], [0.57, 9.34, 5.28], [10.1, 4.54, 0.2], [1.96, 4.61, 2.21], [9.16, 10.36, 2.28], [9.15, 5.13, 3.1]], "Zn": [[8.09, 1.43, 0.24], [8.5, 0.2, 7.92], [6.78, 4.84, 0.83], [4.21, 2.46, 6.78], [8.07, 7.66, 0.59], [5.55, 8.21, 10.23]]}}, "density": {"method": "The volume that VASP's r²SCAN+rVV10 gave after the learned potential's quench.", "known_error": "It was 4% from the measured density (root mean square) in 45 oxide glasses and dense films.", "g_per_cm3": 6.23}, "thermal_conductivity": {"method": "Calculated by the harmonic theory of Allen and Feldman, in r²SCAN+rVV10 without spin, by our plane-wave PAW DFT code. That relaxed the cell's atoms again at its volume, to 0.003 eV/Å, and found its force constants by perturbation theory, at 500 eV and Γ. They were interpolated to 4×4×4 wavevectors, with the long-ranged forces of the Born charges. A mode's diffusivity sums its couplings to the others by the heat flux, and we gave that sum's delta function a Gaussian's standard deviation of 1.1 meV, which is four spacings of the lower half of the modes. The modes have Bose–Einstein statistics, and the structure is frozen at every temperature. Anharmonicity, the long free paths of sound waves, any electrons' heat and a film's interfaces are left out.", "known_error": "It usually reads low, and it failed its check on films. For about 55 bulk oxide glasses at room temperature, it gave a median 0.8 of the measured value, and 0.65 to 1.1 for eight in ten. About a quarter of those were measured as diffusivities, which we multiplied by our own heat capacities. For 19 oxide and nitride films the median was 0.8 too, but that range was 0.5 to 1.6, and it predicted the changes between one laboratory's films no better than assuming none. In–Zn and In–Ga–Zn oxides read 0.45 to 0.75, and no oxide of Hf or Zr could be checked. Other temperatures are nearly unchecked, and the cold values can be much lower still, as Si₃N₄'s was at 100 K.", "at_300_k_w_per_m_k": 0.791, "along_x_y_and_z_at_300_k_w_per_m_k": [0.75, 0.814, 0.809], "by_temperature_w_per_m_k": {"100 K": 0.437, "150 K": 0.579, "200 K": 0.676, "250 K": 0.744, "300 K": 0.791, "400 K": 0.849, "500 K": 0.881, "600 K": 0.9}}, "dielectric_response": {"method": "Perturbation theory in r²SCAN+rVV10 by our DFT code, on a shifted 2×2×2 mesh, with the ions' part from the harmonic modes at Γ. One soft mode can dominate that part in a cell.", "known_error": "These weren't themselves checked against measurements. In 356 oxide cells both constants were a median 2% above those of a method in VASP, whose static constant erred by about 25% against measured oxides. That one was 1.6 to 1.8 times too high for five of nine films with much La or Zr, and only 0.4 to 0.6 of the four highest measured constants, those of Nb₂O₅, SrTa₂O₆, LaLuO₃ and a bismuth borate.", "electronic_dielectric_constant": 4.2, "static_dielectric_constant": 14.0, "mean_born_charges_e": {"Ge": 3.66, "O": -2.04, "Sn": 4.09, "Zn": 2.27}}, "run_times": ["r²SCAN+rVV10 relaxation, perturbation theory with a field and Allen–Feldman sums in our DFT code (99 atoms): 689 s on 16 vCPUs (AMD EPYC)."]}